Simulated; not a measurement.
{"formula": "Sc5Se4S", "space_group": "I4/m", "property": "electron–phonon coupling and superconductivity", "method": {"name": "An attempt at harmonic phonons and their coupling to the electrons by linear response in r²SCAN, without spin–orbit coupling", "program": "dft", "known_error": "In our tests, several metals that have been made had an imaginary phonon in PBEsol, and of the 48 that didn't, three had one in r²SCAN."}, "values": {"electron_phonon_coupling_lambda": null, "superconducting_temperature_K": null}, "structure": {"cell": {"a": 8.586, "c": 5.397}, "sites": [["Sc", "2a", 0, 0, 0], ["Sc", "8h", 0.2261, 0.4062, 0], ["Se", "8h", 0.0937, 0.6969, 0], ["S", "2b", 0, 0, 0.5]], "relaxed_in": "r²SCAN", "starting_structure": "a calculated one from the Alexandria database"}, "ground_state": {"method": "r²SCAN", "program": "dft", "energy_above_hull_meV_per_atom": 36, "magnetic_order": "none"}, "notes_on_the_results": {"notes": ["No value is given. In r²SCAN it has an imaginary harmonic phonon, of 3.0i meV at q = (0.33, 0, 0.33) in the reciprocal axes of the cell that is given, but the energy's curvature along that mode is only −0.096 eV/Å². That is small enough to be an error of the meshes or the functional. In that phonon, Sc has 92% of the atoms' mean square displacement. That displacement is 92% along c. Of the mean square motion between Sc and its nearest neighbours (Se and S), 26% is along the bonds and the rest across them. No larger mesh was tried, by our limits on a calculation's memory and time."]}, "run_times": {"this_property": ["r²SCAN single point, 2 runs (10 atoms): 14 s (45 k-points) and 20 s (500 k-points) on 4 vCPUs.", "r²SCAN relaxation (10 atoms, 180 k-points, 2 steps): 15 s on 4 vCPUs (Intel Xeon).", "r²SCAN DFPT electron–phonon coupling with its ground state, Boltzmann resistivity and Eliashberg equations, stopped early after an imaginary phonon (10 atoms, 6×6×6 k-mesh, 3×3×3 q-mesh): 3.0 min on 60 vCPUs (AMD EPYC).", "Together these used 3.1 vCPU-hours."]}}